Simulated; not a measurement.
{"formula": "Na2ZnRh2O6", "space_group": "C2/m", "property": "refractive index and optical absorption", "method": {"name": "r²SCAN by independent particles, moved to HSE06's gap, without excitons, local fields, phonons or spin–orbit coupling", "program": "dft", "known_error": "Our tests don't cover a spectrum that fails its checks."}, "notes": ["Optical spectrum by independent particles, in the DFT code with r²SCAN, without excitons, local fields, phonons or spin–orbit coupling. Every transition is moved up by 1.31 eV, which makes the least direct gap 1.43 eV, as in HSE06. That is also its band gap.", "Coordinates of k are in the reciprocal axes of the conventional cell.", "The remaining notes are on the crystal's structure and ground state.", "r²SCAN can choose the wrong magnetic order, or give one to a crystal that really has none."], "caution": "Some of these results are doubtful; see the notes after them.", "values": {"refractive_index_at_589_nm": null, "onset_of_direct_absorption_at_1_per_μm_eV": null}, "structure": {"cell": {"a": 5.284, "b": 9.147, "c": 5.621, "beta": 107.31}, "sites": [["Na", "4g", 0, 0.162, 0], ["Zn", "2c", 0, 0, 0.5], ["Rh", "4h", 0, 0.3322, 0.5], ["O", "4i", 0.267, 0, 0.3152], ["O", "8j", 0.232, 0.181, 0.6967]], "relaxed_in": "r²SCAN", "starting_structure": "a calculated one from the Alexandria database"}, "ground_state": {"method": "r²SCAN", "program": "dft", "energy_above_hull_meV_per_atom": 39, "magnetic_order": "ferromagnetic", "kind_of_order_is_decided_in_this_method": false}, "notes_on_the_results": {"notes": ["The unshifted direct gap is under 0.15 eV. The dipoles grow as one over that gap, and a shift doesn't shrink them, so the absorption near the edge can be far too high. So none of the figures in these notes is given as a value.", "The transition across r²SCAN's least direct gap, at the zone-boundary point k = (0, 1, 0), is weak: its Kane energy 2|p|²/m is 0.07 eV, as a mean over polarisations. No transition at that point up to 3.0 eV higher has a mean Kane energy of 1 eV.", "Averaged over polarisations, absorption reaches 1 per μm (10⁴ cm⁻¹) at 1.43 eV, which is at the band gap of 1.43 eV, and 10 per μm at 1.59 eV. At 589 nm (2.10 eV) it is 33 per μm.", "Some polarisation reaches 1 per μm at 1.43 eV, and at 1.53 eV all of them do, a spread of 0.11 eV. The first polarisation lies at 29° from a and the last at 48° from c, 89° apart.", "Up to 8 eV, the mean ε₂, smoothed by 0.1 eV, has 5 peaks, of which the lowest in energy and the most prominent are 8.5 at 2.0 eV, 3.3 at 3.4 eV, 4.4 at 4.6 eV and 7.6 at 7.1 eV.", "With the ions held, the mean permittivity is 7.08 in the static limit, for a long-wave index of 2.66 and a birefringence of 0.851. At 589 nm the mean refractive index is 2.12 (1.84 at 29° from a, 1.86 at 12° from c and 2.90 along b), with a birefringence of 1.059. That photon's energy lies above the direct gap, so the index there is the real part of a complex one, and can change fast with the wavelength. The mean index doesn't rise from 656 nm to 486, where it is 3.30 and 1.11, so it has no Abbe number.", "Sunlight (AM1.5G) offers 31.8 mA/cm² above the band gap of 1.43 eV, of which a film 500 nm thick on a mirror, with no reflection at its front, absorbs 30.5. With only the radiative loss of a perfect absorber with that gap, the film's efficiency would be 31.7%.", "The shift exceeds the gap that it corrects, so the strength of the absorption near the edge is uncertain. In a magnet one shift for all transitions is crude, and those within an ion's own shell, which colour many such crystals, are missing.", "HSE06 can hold up moments and open a false gap in a compound of a 4d or 5d metal that is really a metal, as many ruthenates and molybdates are.", "The remaining notes are on the crystal's structure and ground state.", "The magnetic order is undecided, since the lowest states are too close to rank with confidence.", "The gap depends on the order: in r²SCAN and on the same k-points, another state, with opposed spins and no net moment, has a gap that is 0.10 eV wider.", "Without a U, the gap in r²SCAN of a compound with moments on an open d shell can be several times too narrow.", "The ground state leaves out spin–orbit coupling, which is strong on Rh, and can change or remove the moments, and with them the order and any gap."]}, "run_times": {"this_property": ["HSE06 single point with band energies (11 atoms, 63 k-points, bands at 6 k-points, spin-polarised): 27 s on 16 vCPUs (Intel Xeon).", "r²SCAN single point with independent-particle optics (11 atoms, 288 k-points, 92 bands, k·p interpolation between the k-points, spin-polarised): 59 s on 16 vCPUs (Intel Xeon).", "r²SCAN single point with independent-particle optics (11 atoms, 288 k-points, 1 k-point for the optics, 24 empty bands, spin-polarised): 38 s on 16 vCPUs (Intel Xeon).", "Together these used 33 vCPU-minutes."]}}